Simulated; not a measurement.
{"formula": "C10H22Cl4Cu2N2", "space_group": "P2_1/c", "property": "relaxed structure and formation energy", "method": {"name": "r²SCAN+rVV10", "program": "dft", "known_error": "On molecular and organic crystals with hydrogen in our tests, none with a Hubbard U, it put 14 formation energies 0.1 eV per atom below their measured enthalpies, and made volumes 5% too small, on average. Its competing phases and elements may have used any of our builds. Put on one zero, their energies agreed within 0.13 meV per atom in nine of ten, but about one magnetic run in fifty ended in another state."}, "notes": ["The hull is built from a list of measured and predicted phases of these elements, in the same method. Most of those were relaxed by a learned potential and then loosely by DFT, which in a few left the potential's cell as it was.", "In our tests the cohesive energies of 22 transition metals missed by 0.4 eV per atom on average, and a compound carries its elements' errors in proportion.", "The formation energy leaves out zero-point energy, which matters with so much hydrogen, and in our tests those of compounds rich in N–H bonds lay 0.06 to 0.19 eV per atom below their measured enthalpies.", "An organic compound can lie far above the hull and still keep, since its bonds change only over high barriers.", "The groups are judged by their atoms' distances, and leave out bonds to metals.", "A label such as H1 counts that element's sites, in the structure's order.", "The formation energy is relative to N₂ molecules, H₂ molecules, fcc Cu, graphite and Cl₂ molecules.", "Our list of phases has no other structure of this formula, so none was compared.", "r²SCAN binds monovalent Cu in halides too weakly against divalent Cu and the metal, by 0.3 to 0.5 eV for each Cu atom in our tests against measurement. So it makes the real CuCl, CuBr and CuI unstable, and halides with less Cu too stable.", "r²SCAN+rVV10 puts Cu's and Ag's filled d levels too high, so such a compound's gap is typically 0.6 to 1.1 eV too narrow, and can close."], "values": {"formation_energy_eV_per_atom": -0.319, "energy_above_hull_meV_per_atom": 69, "cohesive_energy_eV_per_atom": 4.11, "band_gap_eV": 3.11, "gap_is_direct": true, "least_direct_gap_eV": 3.11, "density_g_per_cm3": 1.92, "volume_Å3_per_atom": 9.49, "magnetic_order": "none", "covalent_groups_of_non_metals_per_formula_unit": {"C10H22N2": 1}, "dimensions_of_bonding": 1, "is_polar": false, "nearest_neighbours_Å": {"N–H": 1.03, "H–C": 1.09, "H–Cl": 2.12, "Cu–Cl": 2.2}, "neighbours": {"N": "2 H at 1.03 and 1.04 Å (108° apart) and 2 C at 1.49 Å (C–N–C 113°)", "H1, H4, H5, H6, H7, H8, H9, H10 and H11": "1 C at 1.09 to 1.10 Å", "H2 and H3": "1 N at 1.03 to 1.04 Å, facing 1 Cl at 2.12 to 2.22 Å (N–H···Cl 145 to 165°)", "Cu": "3 Cl (1 at 2.20, 1 at 2.26 and 1 at 2.29 Å) [CuCl₃ trigonal plane]", "C1 and C3": "2 H at 1.09 Å (109° apart), 1 N at 1.49 Å and 1 C at 1.51 Å (N–C–C 111°)", "C2 and C5": "2 H at 1.09 to 1.10 Å (107° apart) and 2 C at 1.51 to 1.53 Å (C–C–C 111°)", "C4": "1 H at 1.10 Å and 3 C at 1.53 Å", "Cl1": "1 H at 2.12 Å (bonded to another atom) and 1 Cu at 2.29 Å", "Cl2": "2 Cu at 2.20 and 2.26 Å (83° apart)"}, "shortest_distances_of_other_pairs_Å": {"Cu–Cu": 2.96}, "lowest_mixture_of_other_formulas": [{"formula": "CH4", "space_group": "I-43m", "share_of_atoms": 0.438, "formation_energy_eV_per_atom": -0.258, "structure_is_from": "the Materials Project"}, {"formula": "NH4Cl", "space_group": "P-43m", "share_of_atoms": 0.3, "formation_energy_eV_per_atom": -0.706, "structure_is_from": "the Materials Project"}, {"formula": "C", "share_of_atoms": 0.163}, {"formula": "Cu3Cl4", "space_group": "I-42m", "share_of_atoms": 0.087, "formation_energy_eV_per_atom": -0.725, "structure_is_from": "OQMD"}, {"formula": "Cu", "share_of_atoms": 0.013}], "energy_above_that_mixture_meV_per_atom": 69}, "structure": {"cell": {"a": 8.453, "b": 15.594, "c": 5.835, "beta": 99.29}, "sites": [["N", "4e", 0.1655, 0.1334, 0.2425], ["H", "4e", 0.0245, 0.024, 0.254], ["H", "4e", 0.093, 0.1591, 0.0999], ["H", "4e", 0.1256, 0.1564, 0.3899], ["H", "4e", 0.1682, 0.0175, 0.0641], ["H", "4e", 0.2394, 0.0131, 0.5956], ["H", "4e", 0.249, 0.573, 0.9037], ["H", "4e", 0.3328, 0.2324, 0.2552], ["H", "4e", 0.3619, 0.146, 0.0688], ["H", "4e", 0.4219, 0.1394, 0.6011], ["H", "4e", 0.4322, 0.6446, 0.0819], ["H", "4e", 0.4648, 0.0045, 0.2361], ["Cu", "4e", 0.1879, 0.7334, 0.7388], ["C", "4e", 0.1481, 0.0382, 0.2359], ["C", "4e", 0.2668, 0.504, 0.9239], ["C", "4e", 0.3331, 0.1628, 0.2392], ["C", "4e", 0.4389, 0.0226, 0.4089], ["C", "4e", 0.4486, 0.1202, 0.4304], ["Cl", "4e", 0.0473, 0.168, 0.7154], ["Cl", "4e", 0.2851, 0.6588, 0.4607]], "relaxed_in": "r²SCAN+rVV10", "before_relaxation": {"source": "a measured one from the Crystallography Open Database", "space_group": "P2_1/c", "cell": {"a": 8.496, "b": 15.777, "c": 5.962, "beta": 99.27}, "sites": [["N", "4e", 0.1698, 0.1323, 0.2371], ["H", "4e", 0.0426, 0.0223, 0.2402], ["H", "4e", 0.114, 0.154, 0.119], ["H", "4e", 0.134, 0.1502, 0.362], ["H", "4e", 0.1743, 0.018, 0.076], ["H", "4e", 0.2395, 0.0111, 0.5623], ["H", "4e", 0.259, 0.5665, 0.896], ["H", "4e", 0.3434, 0.2236, 0.2591], ["H", "4e", 0.3705, 0.1477, 0.0909], ["H", "4e", 0.4228, 0.1364, 0.5769], ["H", "4e", 0.4391, 0.6378, 0.0769], ["H", "4e", 0.4686, 0.006, 0.2566], ["Cu", "4e", 0.175, 0.7315, 0.7213], ["C", "4e", 0.1532, 0.0382, 0.2256], ["C", "4e", 0.2684, 0.5042, 0.9132], ["C", "4e", 0.3376, 0.1614, 0.2387], ["C", "4e", 0.4413, 0.0222, 0.4079], ["C", "4e", 0.4504, 0.119, 0.4286], ["Cl", "4e", 0.0579, 0.1676, 0.711], ["Cl", "4e", 0.2697, 0.6607, 0.4427]]}}, "measured": ["Measured at 100 K: a = 8.496 Å, b = 15.777 Å, c = 5.962 Å and β = 99.27° (Tuikka et al., CrystEngComm, 2013; COD 7210308). The relaxed volume is 3.8% smaller. In the measured cell, the relaxed fractional coordinates put every atom but H within 0.16 Å of its measured place, and every H within 0.22 Å. A measured place of H is often rough, above all where it was found with X-rays, which hardly see H and put it too near the atom that it is bonded to."], "notes_on_the_results": {"notes": ["DFT reaches this structure both by itself and after a learned potential has taken the relaxation's first steps. No distortion of lower symmetry was looked for, except any that an order of spins or orbitals brings, so the crystal may be unstable against one.", "Through its 3 Cl, Cu shares corners with 2 Cu (Cu–Cl–Cu 83°). That count leaves out N and C.", "The strongest bonds, judged by their lengths, form chains and separate C₁₀H₂₂N₂ groups, and the shortest contact between those is H–Cl at 2.12 Å. Between atoms other than H it is N–Cl at 3.12 Å.", "No moments survive from a start with parallel spins.", "The band gap is direct, at Γ. The valence bands are as high at the zone-boundary point k = (0.5, 0, 0), to within 0.01 eV. Here k is in the reciprocal axes of the conventional cell."]}, "run_times": {"relaxation_and_ground_state": ["The learned potential PET-MAD, first guess at the structure, which DFT may not use (80 atoms): 36 s on 4 vCPUs (AMD EPYC).", "r²SCAN+rVV10 single point, 2 runs (80 atoms, 12 k-points, spin-polarised): 21 s each on 16 vCPUs (AMD EPYC).", "r²SCAN+rVV10 relaxation, 3 runs (80 atoms): from 27 s (8 k-points, 9 steps) to 42 s (12 k-points, 11 steps) on 16 vCPUs (AMD EPYC), summing to 97 s.", "r²SCAN+rVV10 single point with band energies, 2 runs (80 atoms, 12 k-points): 13 s (bands at 10 k-points) and 29 s (bands at 46 k-points) on 16 vCPUs (AMD EPYC).", "Together these used 51 vCPU-minutes."]}}